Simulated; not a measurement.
{"formula": "Ce2Ni2Zn", "space_group": "Immm", "property": "relaxed structure and formation energy", "method": {"name": "r²SCAN", "program": "dft", "known_error": "On alloys and other crystals with few anions or none in our tests, it missed measured formation enthalpies by 0.05 eV per atom and volumes by 1.5% on average."}, "notes": ["A learned potential took the relaxation's first steps, and DFT finished it. No distortion of lower symmetry was looked for, except any that an order of spins or orbitals brings, so the crystal may be unstable against one.", "The hull is built from a list of measured and predicted phases of these elements, in the same method. Most of those were relaxed by a learned potential and then loosely by DFT, which in a few left the potential's cell as it was.", "In our tests the cohesive energies of 22 transition metals missed by 0.4 eV per atom on average, and a compound carries its elements' errors in proportion.", "The states at the Fermi level are averaged over about 0.1 eV.", "The formation energy is relative to fcc Ce, ferromagnetic fcc Ni and hcp Zn.", "r²SCAN leaves the 4f electron of trivalent Ce at the Fermi level, which can make an insulator a metal. A partly filled 4f shell has several states in r²SCAN, and a calculation can end in one that is up to 0.1 eV per atom above the lowest.", "r²SCAN can give a metal moments that are too large, or that the real one lacks, and can choose the wrong order.", "The moment on Ce is the spin alone, without the orbital moment, which opposes the spin and is usually larger."], "structure": {"cell": {"a": 4.4, "b": 5.407, "c": 7.844}, "sites": [["Ce", "4i", 0, 0, 0.2994], ["Ni", "4g", 0, 0.2586, 0], ["Zn", "2b", 0, 0.5, 0.5]], "relaxed_in": "r²SCAN", "before_relaxation": {"source": "a calculated one from the Materials Project", "space_group": "Immm", "cell": {"a": 4.38, "b": 5.431, "c": 7.872}, "sites": [["Ce", "4i", 0, 0, 0.3016], ["Ni", "4g", 0, 0.2582, 0], ["Zn", "2b", 0, 0.5, 0.5]]}}, "values": {"formation_energy_eV_per_atom": -0.32, "energy_above_hull_meV_per_atom": 71, "cohesive_energy_eV_per_atom": 4.06, "band_gap_eV": 0.0, "states_at_fermi_level_per_eV_per_atom": 1.27, "unenhanced_sommerfeld_coefficient_mJ_per_K2_per_mol_of_atoms": 2.98, "density_g_per_cm3": 8.24, "volume_Å3_per_atom": 18.66, "magnetic_order": "antiferromagnetic", "kind_of_order_is_decided_in_this_method": true, "net_moment_μB_per_formula_unit": 0.0, "dimensions_of_bonding": 3, "is_polar": false, "nearest_neighbours_Å": {"Ni–Zn": 2.61, "Ce–Ni": 2.73}, "neighbours": {"Ce": "6 Ni (2 at 2.73 and 4 at 3.00 Å), 4 Zn (2 at 3.13 and 2 at 3.22 Å) and 5 Ce (1 at 3.15 and 4 at 3.57 Å)", "Ni": "2 Zn at 2.61 Å, 2 Ni at 2.61 and 2.80 Å and 6 Ce (2 at 2.73 and 4 at 3.00 Å)", "Zn": "4 Ni at 2.61 Å and 8 Ce (4 at 3.13 and 4 at 3.22 Å) [distorted icosahedron]"}, "lowest_mixture_of_other_formulas": [{"formula": "CeNi", "space_group": "Fd-3m", "share_of_atoms": 0.6, "formation_energy_eV_per_atom": -0.386, "structure_is_from": "Alexandria"}, {"formula": "CeNiZn2", "space_group": "Cmcm", "share_of_atoms": 0.4, "formation_energy_eV_per_atom": -0.398, "structure_is_from": "Alexandria"}], "energy_above_that_mixture_meV_per_atom": 71}, "notes_on_the_results": {"notes": ["Another structure of this formula, one built by analogy with a form of Ce₂MgNi₂, in space group P4/mbm, lies 2 meV per atom below the crystal, which counts as a tie, and its volume is about 2% larger.", "The relaxed crystal is itself among the listed phases, one from the Materials Project, and the Materials Project or the COD lists a sample in its space group."]}, "run_times": {"relaxation_and_ground_state": ["r²SCAN single point, 5 runs (5 atoms): from 25 s (576 k-points, light settings) to 3.4 min (1,152 k-points, spin-polarised) on 4 vCPUs (AMD EPYC), summing to 8.2 min.", "r²SCAN single point, 11 runs (spin-polarised): from 41 s to 2.0 min (both of those: 10 atoms, 288 k-points, light settings) on 16 vCPUs (AMD EPYC), summing to 12 min.", "r²SCAN relaxation, 3 runs (spin-polarised): from 1.9 min (5 atoms, 576 k-points, 6 steps) to 5.6 min (10 atoms, 576 k-points, 6 steps) on 16 vCPUs (AMD EPYC), summing to 9.9 min.", "r²SCAN single point with band energies (10 atoms, 576 k-points, bands at 352 k-points, spin-polarised): 3.4 min on 16 vCPUs (AMD EPYC).", "Together these used 7.4 vCPU-hours."]}}